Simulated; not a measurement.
{"formula": "BaSrSnO4", "space_group": "Cmcm", "property": "band gap", "method": {"name": "HSE06, without phonons or spin–orbit coupling, but for the values that name the coupling", "program": "dft"}, "notes": ["The change that spin–orbit coupling makes to the gap is from HSE06 made self-consistent with it."], "structure": {"cell": {"a": 5.811, "b": 12.981, "c": 5.814}, "sites": [["Ba", "4c", 0, 0.1009, 0.25], ["Sr", "4c", 0, 0.3935, 0.25], ["Sn", "4c", 0, 0.7478, 0.25], ["O", "4c", 0, 0.5872, 0.25], ["O", "4c", 0, 0.9057, 0.25], ["O", "8d", 0.25, 0.25, 0]], "relaxed_in": "r²SCAN", "starting_structure": "a calculated one from the Alexandria database"}, "values": {"band_gap_eV": 4.42, "gap_type": "direct", "valence_top_at": "Γ", "conduction_bottom_at": "Γ", "least_direct_gap_eV": 4.42, "band_gap_with_spin_orbit_eV": 4.41, "least_direct_gap_with_spin_orbit_eV": 4.41}, "ground_state": {"method": "r²SCAN", "program": "dft", "energy_above_hull_meV_per_atom": 18, "band_gap_eV": 3.48, "band_gap_with_spin_orbit_eV": 3.49, "magnetic_order": "none"}, "notes_on_the_results": {"on_the_method": {"known_error": "In our tests on crystals other than halides to which it gave 4 to 6 eV, HSE06 missed 14 measured band gaps by 0.4 eV on average, nearly always too narrow, and 28 edges of absorption by as much, either way."}}, "run_times": {"this_property": ["HSE06 single point with band energies (14 atoms, 36 k-points, bands at 4 k-points): 20 s on 16 vCPUs (AMD EPYC).", "HSE06 single point (14 atoms, 3×3×3 k-mesh): 9 s on 16 vCPUs (AMD EPYC).", "HSE06+SOC single point (14 atoms, 3×3×3 k-mesh): 42 s on 16 vCPUs (AMD EPYC).", "Together these used 19 vCPU-minutes."]}}